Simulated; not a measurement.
{"guest": "Pt", "face": "Ni(100)", "about": "Pt in place of Ni, from the face inwards. That bears on whether it gathers at the face of a growing film of Ni, or is buried in it.", "method": "Plane-wave PAW DFT in VASP 6.6.1, with its usual datasets at 450 eV. rev-vdW-DF2 made the structures, from the proposals of the learned potential PET-MAD. RPBE, BEEF-vdW and r²SCAN+rVV10 are single points on those, with all lengths scaled to each one's own lattice. The face is an ideal one, in a small cell with no other defect, and energies are electronic unless they say otherwise. The slab is Ni63, 10.4 Å thick with its lowest 18 atoms held, in a cell of 0.55 nm² by 24 Å. Its k-mesh is 3×3 for structures and 5×5 for energies, which are extrapolated from a Gaussian smearing of 0.2 eV, and have a dipole correction. The slab is a ferromagnet in every run, and rev-vdW-DF2's nonlocal term has its form for spin. Against rev-vdW-DF2's, lengths are +1.8% in RPBE, +1.2% in BEEF-vdW, -0.6% in r²SCAN+rVV10. The guest is counted from solid Pt, and the atom that it replaces from ferromagnetic solid Ni.", "search": "One Ni atom was replaced in each of 4 of its planes. At each site, PET-MAD relaxed 32 starts up to 1.5 Å off the site, and DFT the lowest one or two that stayed within 2.4 Å of it and left the other atoms on theirs. Any structure in which whole planes of the film had slid was set aside, even if lower, since these values are for the unfaulted film. The guest may be lower between the atoms, on top of the face, or where a neighbour has filled the site, none of which is sought here, and nor is any barrier.", "known_errors": ["Our check against measurements, mostly quoted ones, had only lone atoms in pure metals, with no halogen and only two on a lattice site. It added the interstitials' zero-point energies. For the deepest H's energy against the enthalpy of solution in the bulk, in 14 cases (H), rev-vdW-DF2 was off by a mean 0.11 eV (24% of their mean size), and by 21% in the changes between them, which met our mark. The first figure is 42% in RPBE, 52% in BEEF-vdW and 23% in r²SCAN+rVV10. For the face's state against the deepest, beside the enthalpy of segregation, in 15 cases (C, S, Si and H), rev-vdW-DF2 was off by a mean 0.29 eV (23% of their mean size), and by 56% in the changes between them, which missed our mark. The first figure is 25% in RPBE, 25% in BEEF-vdW and 30% in r²SCAN+rVV10. Those on a lattice site were off by 0.70 eV (50%) and 0.75 eV (79%), against measurements that we had marked beforehand as weak.", "In random samples, the differences between a case's states and tops moved by a mean 0.01 eV (1% of their mean size) and at most 0.10 eV, in 174 cases, with two more k-points each way in rev-vdW-DF2. Lone atoms' formation energies then moved by a mean 0.01 eV (1% of their mean size) and at most 0.14 eV, in 171 cases. The Bader charges' grid wasn't tested.", "Our DFT code, a second code with its own datasets, differed on the energies between states and tops by a mean 0.02 eV (1% of their mean size) and at most 0.14 eV, in 122 cases, and in r²SCAN+rVV10 by a mean 0.02 eV (1% of their mean size) and at most 0.15 eV, in 122 cases. It didn't repeat the formation energies.", "On lattice sites, a larger slab moved those differences in rev-vdW-DF2 by a mean 0.11 eV (13% of their mean size) and at most 0.53 eV, in 18 cases, and the formation energies by a mean 0.09 eV (5% of their mean size) and at most 0.59 eV, in 20 cases.", "Between the atoms, a larger slab moved those differences in rev-vdW-DF2 by a mean 0.08 eV (4% of their mean size) and at most 0.37 eV, in 9 cases, and the formation energies by a mean 0.05 eV (4% of their mean size) and at most 0.20 eV, in 9 cases.", "With three times the starts, on the same potential, 1 of 119 states and 1 of 15 tops were new or over 0.05 eV lower."], "sites": [{"site_under_the_outermost_atoms_Å": 0.0, "the_guest_lies": "in the site", "formation_energy_eV": {"rev-vdW-DF2": -0.41, "RPBE": -0.5, "BEEF-vdW": -0.45, "r²SCAN+rVV10": -0.6, "range": "0.19 eV, 39% of their mean size", "signs": "agree"}, "energy_over_that_at_5.2_Å_eV": {"rev-vdW-DF2": -0.28, "RPBE": -0.29, "BEEF-vdW": -0.32, "r²SCAN+rVV10": -0.39, "range": "0.11 eV, 34% of their mean size", "signs": "agree"}, "in_rev-vdW-DF2": {"move_off_the_site_Å": 0.17, "height_over_the_clean_face's_outermost_atoms_Å": 0.17, "nearest_neighbours_Å": {"Ni": [2.52, 2.52, 2.52, 2.52, 2.56, 2.56, 2.56, 2.56]}, "bader_charge_e": -0.5, "largest_move_of_a_film_atom_Å": 0.05, "change_of_the_cell's_moment_μB": -0.2, "it_and_its_neighbours_Å": "Pt 0.00 0.00 0.17; Ni 2.51 0.00 0.02; Ni -2.51 0.00 0.03; Ni 0.00 2.51 0.02; Ni 0.00 -2.51 0.02; Ni 1.24 1.24 -1.69; Ni 1.24 -1.24 -1.69; Ni -1.24 1.24 -1.69; Ni -1.24 -1.24 -1.69"}}, {"site_under_the_outermost_atoms_Å": 1.7, "the_guest_lies": "in the site", "formation_energy_eV": {"rev-vdW-DF2": -0.09, "RPBE": -0.18, "BEEF-vdW": -0.1, "r²SCAN+rVV10": -0.17, "range": "0.09 eV, 67% of their mean size", "signs": "agree"}, "energy_over_that_at_5.2_Å_eV": {"rev-vdW-DF2": 0.04, "RPBE": 0.04, "BEEF-vdW": 0.03, "r²SCAN+rVV10": 0.04, "range": "0.01 eV, of values near zero", "signs": "too near zero to tell"}, "in_rev-vdW-DF2": {"move_off_the_site_Å": 0.07, "height_over_the_clean_face's_outermost_atoms_Å": -1.62, "nearest_neighbours_Å": {"Ni": [2.5, 2.5, 2.5, 2.5, 2.51, 2.51, 2.51, 2.51, 2.55, 2.55, 2.55, 2.55]}, "bader_charge_e": -0.51, "largest_move_of_a_film_atom_Å": 0.12, "change_of_the_cell's_moment_μB": -0.3, "it_and_its_neighbours_Å": "Pt 0.00 0.00 -1.62; Ni -1.29 1.29 0.10; Ni 1.29 1.29 0.10; Ni 1.29 -1.29 0.10; Ni -1.29 -1.29 0.09; Ni 2.51 0.00 -1.66; Ni 0.00 2.51 -1.66; Ni 0.00 -2.51 -1.66; Ni -2.51 0.00 -1.66; Ni 1.25 1.25 -3.46; Ni 1.25 -1.25 -3.46; Ni -1.25 1.25 -3.46; Ni -1.25 -1.25 -3.46"}}, {"site_under_the_outermost_atoms_Å": 3.4, "the_guest_lies": "in the site", "formation_energy_eV": {"rev-vdW-DF2": -0.13, "RPBE": -0.22, "BEEF-vdW": -0.14, "r²SCAN+rVV10": -0.21, "range": "0.09 eV, 51% of their mean size", "signs": "agree"}, "energy_over_that_at_5.2_Å_eV": {"rev-vdW-DF2": -0.01, "RPBE": -0.01, "BEEF-vdW": -0.01, "r²SCAN+rVV10": -0.01, "range": "0.00 eV, of values near zero", "signs": "too near zero to tell"}, "in_rev-vdW-DF2": {"move_off_the_site_Å": 0.03, "height_over_the_clean_face's_outermost_atoms_Å": -3.41, "nearest_neighbours_Å": {"Ni": [2.51, 2.51, 2.51, 2.51, 2.53, 2.53, 2.53, 2.53, 2.54, 2.54, 2.54, 2.54]}, "bader_charge_e": -0.53, "largest_move_of_a_film_atom_Å": 0.09, "change_of_the_cell's_moment_μB": -0.2, "it_and_its_neighbours_Å": "Pt 0.00 0.00 -3.41; Ni 0.00 -2.51 -3.41; Ni -2.51 0.00 -3.41; Ni 2.51 0.00 -3.41; Ni 0.00 2.51 -3.41; Ni -1.26 -1.26 -5.21; Ni 1.26 -1.26 -5.21; Ni -1.26 1.26 -5.21; Ni 1.26 1.26 -5.21; Ni -1.26 -1.26 -1.60; Ni 1.26 -1.26 -1.60; Ni -1.26 1.26 -1.60; Ni 1.26 1.26 -1.60"}}, {"site_under_the_outermost_atoms_Å": 5.2, "the_guest_lies": "in the site", "formation_energy_eV": {"rev-vdW-DF2": -0.13, "RPBE": -0.22, "BEEF-vdW": -0.13, "r²SCAN+rVV10": -0.2, "range": "0.09 eV, 53% of their mean size", "signs": "agree"}, "in_rev-vdW-DF2": {"move_off_the_site_Å": 0.04, "height_over_the_clean_face's_outermost_atoms_Å": -5.16, "nearest_neighbours_Å": {"Ni": [2.51, 2.51, 2.51, 2.51, 2.53, 2.53, 2.53, 2.53, 2.53, 2.53, 2.53, 2.53]}, "bader_charge_e": -0.53, "largest_move_of_a_film_atom_Å": 0.09, "change_of_the_cell's_moment_μB": -0.2, "it_and_its_neighbours_Å": "Pt 0.00 0.00 -5.16; Ni -2.51 0.00 -5.16; Ni 0.00 2.51 -5.16; Ni 0.00 -2.51 -5.16; Ni 2.51 0.00 -5.16; Ni -1.26 1.26 -3.36; Ni -1.26 -1.26 -3.36; Ni 1.26 -1.26 -3.36; Ni 1.26 1.26 -3.36; Ni -1.26 1.26 -6.96; Ni -1.26 -1.26 -6.96; Ni 1.26 -1.26 -6.96; Ni 1.26 1.26 -6.96"}}], "run_times": ["rev-vdW-DF2 single points on a crystal at several volumes in VASP, 2 runs (1 atoms): 353 to 356 s each on 16 vCPUs (AMD EPYC, Intel Xeon).", "RPBE single points on a crystal at several volumes in VASP, 2 runs (1 atoms): 21 to 41 s each on 16 vCPUs (AMD EPYC).", "BEEF-vdW single points on a crystal at several volumes in VASP, 2 runs (1 atoms): 380 to 467 s each on 16 vCPUs (AMD EPYC).", "r²SCAN+rVV10 single points on a crystal at several volumes in VASP, 2 runs (1 atoms): 106 to 132 s each on 16 vCPUs (AMD EPYC).", "a search with the learned potential PET-MAD, 5 runs (63 atoms): 46 to 71 s each on 16 vCPUs (Intel Xeon).", "rev-vdW-DF2 relaxation of a slab in VASP, with the learned potential PET-MAD choosing the steps, 7 runs (63 atoms): 2,275 to 4,736 s each on 16 vCPUs (AMD EPYC, Intel Xeon).", "rev-vdW-DF2 single point on a slab in VASP, with Bader's charges by critic2, 5 runs (63 atoms): 1,531 to 3,148 s each on 16 vCPUs (AMD EPYC).", "RPBE, BEEF-vdW and r²SCAN+rVV10 single points on a slab in VASP, 5 runs (63 atoms): 13,417 to 26,712 s each on 16 vCPUs (AMD EPYC, Intel Xeon)."]}